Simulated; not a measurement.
{"conductor": "Ta (bcc)", "space_group": "Im-3m (229)", "shape": "a free-standing wire along [100]", "atoms_in_the_bare_cut's_repeat": "Ta60", "nominal_diameter_nm_at_r²SCAN's_lattice": 2.04, "series": ["The wires of Ta (bcc) along [100]"], "about": "The ballistic conductance counts the channels that are open along the current, with the atoms at rest. It's the most that this perfect periodic structure could pass, with ideal contacts, and isn't a resistivity: a real line conducts far less once it's longer than a mean free path, and roughness can scatter its surface's states most.", "method": "Plane-wave PAW DFT in VASP, in r²SCAN, PBEsol and RPBE, at 450 eV, with the datasets Ta_pv, about 11 Å of vacuum and no dipole correction. The structure is r²SCAN's, and in PBEsol and RPBE it's scaled evenly to that method's own bulk volume, without being relaxed again. The self-consistent run, which gives the work function, has a Gaussian smearing of 0.06 eV, and k-points that span 60 Å or more. In its fixed potential we took the bands and their slopes at 57 k-points in r²SCAN, on a mesh that is 3 times as fine near the Fermi level. Our own script then continued each level linearly across its cell of that mesh, found the chemical potential at 300 K, and averaged the number of open channels over the electrons' energies. The bulk's values are calculated likewise, along the same direction. The nominal diameter and cross-section are those of a cylinder that holds the conductor's atoms at the bulk's mean volume for an atom. The excess energy is at 0 K, over as much of the bulk crystal as its atoms make. 1 fΩ m² is 10⁻¹⁵ Ω m², and one quantum is 77.5 µS.", "structure_found_by": "Of the round cuts of about this diameter through the crystal, we took the one that breaks the fewest bonds for its girth, by a count of bonds and not by DFT. It keeps r²SCAN's bulk lattice along its axis, in the shortest repeat. PBEsol relaxed all its atoms, both as cut and from a shaken start with no symmetry. The shaken one ended no lower, to within 15 meV, so r²SCAN then relaxed the other. Longer repeats and other packings weren't searched, so it needn't be the lowest form, and a real wire might reconstruct or break up. r²SCAN's relaxation has 0.1 eV of smearing, and k-points that span 40 Å or more. With those it also tried a start with parallel moments and one with mixed signs. No moment of 0.1 μB stayed that lowers the cell by 3 meV, so the final runs start with no spin.", "tests": "Our sums gave free electrons' exact conductance within 1% in one, two and three dimensions, but they can miscount at a node or a small gap, usually upwards, unless the mesh there is very fine. Several metals' bulk conductances are within about 1% of those that a second code, our DFT code, gave by another method, and CoSi's and CuAl2's within 3%. A finer mesh moved most tested bulks' by at most about 1%. In six wires, of Cu, Ru, Mo, NiAl, CoSi and NbAs, a cutoff of 600 eV, 5 Å more vacuum or denser k-points in the self-consistent run moved r²SCAN's conductance by at most 1.3%, its excess energy by 0.2% and its work function by 0.09 eV (2%). Two other settings matter more. ", "lab_check": "The conductance hasn't been checked against measurements. The work functions missed our check, on 24 clean faces of ten elements, in films of 1.5 nm or more, against Derry, Kern and Worth's recommended values (as arXiv:1902.07811 quotes them). On average r²SCAN's were 0.28 eV (5.9%) off, PBEsol's 0.20 eV (4.2%) and RPBE's 0.41 eV (8.7%), mostly too low, where our mark was 5%. Their changes between faces were 38 to 43% off, against a mark of 35%, though about 89% had the right sign.", "results": {"r²SCAN": {"ballistic_conductance_along": {"[100]": {"in_quanta_of_2e2_over_h": 55.2, "per_area_of_the_cross_section_per_fOhm_m2": 1.3, "the_bulk's_per_fOhm_m2": 1.76, "over_the_bulk's": 0.74, "quanta_with_the_chemical_potential_shifted_by_eV": {"-0.2": 55.7, "-0.1": 54.0, "+0.1": 50.9, "+0.2": 51.5}, "conductivity_over_the_bulk's_if_all_states_had_one_lifetime": 0.572}}, "density_of_states_at_the_chemical_potential_per_eV_and_atom_of_the_conductor": 1.15, "the_bulk's_density_of_states": 1.22, "work_function_eV": 4.13, "excess_energy_eV_per_atom": 0.598, "excess_energy_per_nominal_surface_J_m2": 2.71}, "PBEsol": {"lengths_scaled_by": 0.992, "ballistic_conductance_along": {"[100]": {"in_quanta_of_2e2_over_h": 53.0, "per_area_of_the_cross_section_per_fOhm_m2": 1.27, "the_bulk's_per_fOhm_m2": 1.85, "over_the_bulk's": 0.687, "quanta_with_the_chemical_potential_shifted_by_eV": {"-0.2": 55.8, "-0.1": 53.8, "+0.1": 52.1, "+0.2": 51.2}, "conductivity_over_the_bulk's_if_all_states_had_one_lifetime": 0.507}}, "density_of_states_at_the_chemical_potential_per_eV_and_atom_of_the_conductor": 1.24, "the_bulk's_density_of_states": 1.26, "work_function_eV": 4.21, "excess_energy_eV_per_atom": 0.607, "excess_energy_per_nominal_surface_J_m2": 2.79}, "RPBE": {"lengths_scaled_by": 1.0092, "ballistic_conductance_along": {"[100]": {"in_quanta_of_2e2_over_h": 54.4, "per_area_of_the_cross_section_per_fOhm_m2": 1.26, "the_bulk's_per_fOhm_m2": 1.74, "over_the_bulk's": 0.724, "quanta_with_the_chemical_potential_shifted_by_eV": {"-0.2": 55.4, "-0.1": 54.1, "+0.1": 50.8, "+0.2": 52.1}, "conductivity_over_the_bulk's_if_all_states_had_one_lifetime": 0.548}}, "density_of_states_at_the_chemical_potential_per_eV_and_atom_of_the_conductor": 1.27, "the_bulk's_density_of_states": 1.33, "work_function_eV": 3.98, "excess_energy_eV_per_atom": 0.533, "excess_energy_per_nominal_surface_J_m2": 2.36}}, "agreement_on_the_conductance_per_area": {"[100]": {"range_across_methods_as_percent_of_their_mean": 3, "it_is": "below the bulk's in every method"}}, "inside_the_wire": {"about": "In r²SCAN. The shares of the conductance along [100] weigh each state by its projections on the atoms' spheres, which favour d orbitals.", "a_bond_joins_atoms_of_the_ideal_cut_within_A": 3.44, "percent_of_the_bulk's_bonds_lost": 14, "mean_change_in_a_bond's_length_percent": -1.2, "widest_distance_across_between_nuclei_A": 19.5, "percent_of_atoms_that_lost_a_bond": 47, "percent_of_the_conductance_on_those": 46}, "structure_in_r²SCAN": {"repeat_A": [[3.3087, 0.0, 0.0]], "currents'_directions": {"[100]": [1.0, 0.0, 0.0]}, "atoms_A": [["Ta", 0.0, 6.609, 12.301], ["Ta", 1.654, 8.941, 12.301], ["Ta", 1.654, 6.609, 14.633], ["Ta", 0.0, 8.941, 14.633], ["Ta", 1.654, 4.272, 12.306], ["Ta", 1.654, 6.614, 9.963], ["Ta", 0.0, 8.936, 9.963], ["Ta", 0.0, 4.272, 14.628], ["Ta", 0.0, 11.278, 12.306], ["Ta", 0.0, 6.614, 16.971], ["Ta", 1.654, 11.278, 14.627], ["Ta", 1.654, 8.936, 16.971], ["Ta", 0.0, 4.302, 9.993], ["Ta", 1.654, 11.248, 9.993], ["Ta", 1.654, 4.302, 16.94], ["Ta", 0.0, 11.248, 16.94], ["Ta", 0.0, 1.945, 12.314], ["Ta", 0.0, 6.622, 7.636], ["Ta", 1.654, 8.928, 7.636], ["Ta", 1.654, 1.945, 14.62], ["Ta", 1.654, 13.605, 12.313], ["Ta", 1.654, 6.622, 19.297], ["Ta", 0.0, 13.605, 14.62], ["Ta", 0.0, 8.928, 19.297], ["Ta", 1.654, 4.301, 7.657], ["Ta", 1.654, 1.966, 9.992], ["Ta", 0.0, 11.249, 7.657], ["Ta", 0.0, 1.966, 16.941], ["Ta", 0.0, 4.301, 19.276], ["Ta", 0.0, 13.584, 9.992], ["Ta", 1.654, 13.584, 16.941], ["Ta", 1.654, 11.249, 19.276], ["Ta", 0.0, 1.991, 7.682], ["Ta", 1.654, -0.319, 12.341], ["Ta", 1.654, 6.649, 5.371], ["Ta", 0.0, 8.901, 5.371], ["Ta", 0.0, -0.319, 14.593], ["Ta", 1.654, 13.559, 7.682], ["Ta", 1.654, 1.991, 19.251], ["Ta", 0.0, 15.869, 12.341], ["Ta", 0.0, 6.649, 21.562], ["Ta", 1.654, 15.869, 14.593], ["Ta", 1.654, 8.901, 21.562], ["Ta", 0.0, 13.559, 19.251], ["Ta", 0.0, 4.332, 5.373], ["Ta", 0.0, -0.318, 10.023], ["Ta", 1.654, 11.218, 5.373], ["Ta", 1.654, -0.318, 16.911], ["Ta", 1.654, 15.868, 10.023], ["Ta", 1.654, 4.332, 21.561], ["Ta", 0.0, 15.868, 16.91], ["Ta", 0.0, 11.218, 21.561], ["Ta", 1.654, 2.174, 5.506], ["Ta", 1.654, -0.185, 7.865], ["Ta", 0.0, 13.376, 5.506], ["Ta", 0.0, -0.186, 19.068], ["Ta", 0.0, 15.735, 7.865], ["Ta", 0.0, 2.174, 21.428], ["Ta", 1.654, 15.735, 19.068], ["Ta", 1.654, 13.376, 21.428]]}, "run_times": ["r²SCAN relaxation of a bulk crystal, in VASP, 2 runs (1 atoms): 11 to 31 s each on 16 vCPUs (AMD EPYC, Intel Xeon).", "r²SCAN bands of a bulk crystal, in VASP (1 atoms): 319 s on 16 vCPUs (Intel Xeon).", "PBEsol relaxation of a bulk crystal, in VASP, 2 runs (1 atoms): 5 to 12 s each on 16 vCPUs (AMD EPYC, Intel Xeon).", "PBEsol bands of a bulk crystal, in VASP (1 atoms): 77 s on 16 vCPUs (AMD EPYC).", "RPBE relaxation of a bulk crystal, in VASP, 2 runs (1 atoms): 8 to 14 s each on 16 vCPUs (AMD EPYC).", "RPBE bands of a bulk crystal, in VASP (1 atoms): 88 s on 16 vCPUs (AMD EPYC).", "PBEsol relaxation of a wire, in VASP, 2 runs (60 atoms): 7,529 to 13,342 s each on 32 vCPUs (AMD EPYC, Intel Xeon).", "r²SCAN relaxation of a wire, in VASP (60 atoms): 16,567 s on 32 vCPUs (Intel Xeon).", "r²SCAN single point of a wire, in VASP, 2 runs (60 atoms): 7,850 to 18,769 s each on 32 vCPUs (AMD EPYC, Intel Xeon).", "r²SCAN bands of a wire, in VASP (60 atoms): 16,252 s on 32 vCPUs (AMD EPYC).", "r²SCAN single point of a bulk crystal, in VASP (1 atoms): 61 s on 16 vCPUs (Intel Xeon).", "PBEsol bands of a wire, in VASP (60 atoms): 12,658 s on 32 vCPUs (Intel Xeon).", "PBEsol single point of a bulk crystal, in VASP (1 atoms): 25 s on 16 vCPUs (AMD EPYC).", "RPBE bands of a wire, in VASP (60 atoms): 13,551 s on 32 vCPUs (AMD EPYC).", "RPBE single point of a bulk crystal, in VASP (1 atoms): 13 s on 16 vCPUs (Intel Xeon)."]}